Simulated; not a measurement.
{"formula": "K3Na3CoBr8", "space_group": "R-3m", "property": "orbital make-up of the electronic states", "method": {"name": "r²SCAN+U+rVV10 (U = 2.3 eV on Co), with Löwdin's projections of the states", "program": "our DFT code", "known_error": "In our tests on eleven compounds of Cr to Ni, VASP's U, which acts on other orbitals than our DFT code's, gave the d states 1 to 9 points more of the valence edge, in one made the lowest empty state another band's, and moved the d states' centre up by up to 0.4 eV and the anion's p down by up to 0.6 in the five where those were compared, while another choice of orbitals often changes a share by 10 to 60% of itself."}, "notes": ["Our DFT code projects the states on free atoms' orbitals, made orthogonal by Löwdin's method, and our own script averages over energy, so counts and shares are approximate.", "A shell's centre is the mean energy of the middle 80% of its filled states, over all its element's atoms, and its marks are the means around their 10% and 90% points. Its count includes its share of the bonds, so a formally empty shell has one too.", "Energies are from the valence-band top, and states are counted down to −12 eV, or −17 for K 3p and Br 4p. A shell may have gaps between its marks, so its centre is a mean and needn't be a level. Weight in a distant band can pull a mark far out, and the centre too.", "The U lowers the filled states of the shell that it acts on and raises the empty ones, so these figures depend on its size.", "The shares of the highest filled and the lowest empty state are means over any states that are degenerate with them. Those within 0.3 eV can differ, since a flatter band nearby can outweigh that state.", "The rest of the states lies in shells that aren't named, such as most elements' outer s, or in no orbital, as between the atoms. Most metals' empty p shells aren't projected on, so their neighbours' counts and shares take in part of that weight.", "These states are calculated without spin–orbit coupling, which would split Br 4p.", "The remaining notes are on the crystal's structure and ground state.", "In our tests on five chlorides and bromides, the gap in r²SCAN with a U was up to 1.5 eV too narrow.", "r²SCAN+U+rVV10 can choose the wrong magnetic order, or give one to a crystal that really has none."], "caution": "The crystal's structure or ground state is in some doubt; see the notes after the results.", "values": {"filled_shells": {"K 3p": {"electrons_per_atom": 6.0, "centre_eV": -11.89, "lower_mark_eV": -12.1, "upper_mark_eV": -11.8}, "Co 3d": {"electrons_per_atom": 7.2, "centre_eV": -3.08, "lower_mark_eV": -4.5, "upper_mark_eV": -0.7}, "Br 4p": {"electrons_per_atom": 5.7, "centre_eV": -1.11, "lower_mark_eV": -2.3, "upper_mark_eV": -0.4}}, "shares_within_0.3_eV_of_the_valence_band_top_percent": {"Br 4p": 90, "Co 3d": 9, "the rest": 1}, "shares_within_0.3_eV_of_the_conduction_band_bottom_percent": {"Co 3d": 95, "Br 4p": 2, "the rest": 2}, "shares_of_the_highest_filled_state_percent": {"Br 4p": 89, "Co 3d": 10, "the rest": 1}, "shares_of_the_lowest_empty_state_percent": {"Co 3d": 95, "Br 4p": 2, "the rest": 2}}, "structure": {"cell": {"a": 8.48, "c": 22.218}, "sites": [["K", "9d", 0.5, 0, 0.5], ["Na", "9e", 0.5, 0, 0], ["Co", "3a", 0, 0, 0], ["Br", "6c", 0, 0, 0.2595], ["Br", "18h", 0.1503, 0.8497, 0.0668]], "relaxed_in": "r²SCAN+U+rVV10 (U = 2.3 eV on Co)", "starting_structure": "a calculated one from the Alexandria database"}, "ground_state": {"method": "r²SCAN+U+rVV10", "program": "our DFT code", "energy_above_hull_meV_per_atom": 34, "magnetic_order": "antiferromagnetic", "kind_of_order_is_decided_in_this_method": false}, "notes_on_the_results": {"notes": ["The highest energy at which K 3p holds most of the states is −11.66 eV, and the next band begins 7.15 eV above that.", "The remaining notes are on the crystal's structure and ground state.", "The magnetic order is undecided, since the lowest states are too close to rank with confidence. The spins lie 8.5 Å or more apart and hardly couple, so they would be paramagnetic at all but the lowest temperatures.", "The electrons with a U may settle in several states, and this is the lowest that a search found in this cell."]}, "run_times": {"this_property": ["Our DFT code, r²SCAN+U+rVV10 single point with density of states (30 atoms, 3×3×3 k-mesh, 245-point k-mesh for the density of states, spin-polarised): 7.8 min on 16 vCPUs (Intel Xeon)."]}}